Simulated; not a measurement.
{"formula": "CoRuGaAl", "space_group": "F-43m", "property": "Mössbauer parameters", "of": {"nucleus": "99Ru"}, "method": {"name": "r²SCAN", "program": "dft", "known_error": "In our tests its isomer shifts missed 11 measured ones by 0.06 mm/s on average, of a range of 1.9."}, "notes": ["The parameters are for atoms at rest. Velocities are for the γ ray of 89.4 keV. The coupling is eQVzz, for the excited level's tabulated quadrupole moment Q of +231 mb (Stone, IAEA, INDC(NDS)-0833, 2021).", "The hyperfine field rests on the calculated magnetic order, leaves out its orbital and dipolar parts, which can be as large, and isn't given as a value. In our tests on two oxides, with parallel spins, it was 0.9 and 2.9 times the measured one.", "The isomer shift is against Ru metal, from the density at the nucleus by a straight line that is fitted to the measured shifts of 11 sites. Four of those are complex ions, which we calculated in salts of our own choice. We haven't compared this nucleus's calculated couplings with measured ones.", "The gradients are those of the magnetic state, whose order, uneven filling of the orbitals or slight distortion can give a site a gradient or an asymmetry that the structure's symmetry forbids.", "The remaining notes are on the crystal's structure and ground state.", "r²SCAN puts the magnetic metals Cr, Fe and Co too low in energy beside many of their compounds, so one that has been made can seem unstable, most of all where that element is among its competing phases."], "caution": "The crystal's structure or ground state is in some doubt; see the notes after the results.", "values": {"sites": {"Ru": {"isomer_shift_mm_per_s": -0.39, "quadrupole_coupling_mm_per_s": -0.01, "Vzz_1e21_V_per_m2": -0.187, "asymmetry": 0, "Vzz_axis": "along ⟨111⟩ (along its bonds to Al and Ga)", "contact_hyperfine_field_T": null}}}, "structure": {"cell": {"a": 5.854}, "sites": [["Co", "4a", 0, 0, 0], ["Ru", "4b", 0.5, 0.5, 0.5], ["Ga", "4c", 0.25, 0.25, 0.25], ["Al", "4d", 0.75, 0.75, 0.75]], "relaxed_in": "r²SCAN", "starting_structure": "a calculated one from the Alexandria database"}, "ground_state": {"method": "r²SCAN", "program": "dft", "energy_above_hull_meV_per_atom": 32, "magnetic_order": "antiferromagnetic"}, "notes_on_the_results": {"notes": ["At Ru the calculation gives a contact hyperfine field of size 0.4 T.", "By Löwdin's projections, Ru's d orbitals hold 7.69 electrons, and dxy + dx²−y² − (dxz + dyz)/2 − dz² is 0.00, with z along the axis of Vzz. These counts move charge from anions to cations, so they compare only between sites with like neighbours, and to about 0.03 electron. A positive imbalance makes Vzz more positive, but uneven p orbitals, which aren't counted, often outweigh it.", "The structure's symmetry would allow no gradient at Ru, but the magnetic order, or a distortion too slight to be shown, breaks that symmetry.", "The remaining notes are on the crystal's structure and ground state.", "Only some starts reach its moments, and DFT often gives such a metal moments that the real one lacks, so this one's may not be real."]}, "run_times": {"this_property": ["r²SCAN single point with electric field gradients, 2 runs (8 atoms, spin-polarised): 34 s (2,048 k-points) and 52 s (4,000 k-points) on 16 vCPUs (AMD EPYC).", "r²SCAN single point (8 atoms, 2,048 k-points, spin-polarised): 40 s on 16 vCPUs (AMD EPYC).", "Together these used 34 vCPU-minutes."]}}